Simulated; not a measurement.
{"formula": "Ti4Fe3Ni", "space_group": "Pmmm", "property": "plasma frequency and Fermi velocity", "method": {"name": "r²SCAN", "program": "The DFT code and BoltzTraP2 26.3.1", "known_error": "In our tests on 28 metals, its plasma frequencies missed the measured ones by 13% in the median and were mostly too high, most of all in the magnets Fe and FeSn, at 1.7 and 2.6 times the measured."}, "notes": ["BoltzTraP2 interpolated the bands from 336 irreducible k-points. The sums over the Fermi surface are at 300 K, without spin–orbit coupling. The plasma frequency is Drude's, unscreened. All electrons are taken to have one mean free path λ, which isn't calculated. Correlations that make electrons heavier are left out.", "These are the figures of the magnetic order that is given, and can change much with that order.", "The remaining notes are on the crystal's structure and ground state.", "r²SCAN puts the magnetic metals Cr, Fe and Co too low in energy beside many of their compounds, so one that has been made can seem unstable, most of all where that element is among its competing phases.", "r²SCAN can give a metal moments that are too large, or that the real one lacks, and can choose the wrong order."], "values": {"plasma_frequency_eV": 4.51, "rms_fermi_velocity_1e5_m_per_s": 4.42, "resistivity_times_mean_free_path_1e-16_ohm_m2": 11.2, "lowest_plasma_frequency_eV": 4.16, "highest_plasma_frequency_eV": 4.77, "resistivity_times_mean_free_path_along_best_axis_1e-16_ohm_m2": 9.72, "resistivity_times_mean_free_path_along_worst_axis_1e-16_ohm_m2": 13.5, "spin_polarisation_of_current_percent": 51}, "structure": {"cell": {"a": 2.996, "b": 4.214, "c": 8.4}, "sites": [["Ti", "1a", 0, 0, 0], ["Ti", "1c", 0, 0, 0.5], ["Ti", "2r", 0, 0.5, 0.2445], ["Fe", "1f", 0.5, 0.5, 0], ["Fe", "2s", 0.5, 0, 0.2539], ["Ni", "1h", 0.5, 0.5, 0.5]], "relaxed_in": "r²SCAN", "starting_structure": "a calculated one from the Alexandria database"}, "ground_state": {"method": "r²SCAN", "program": "dft", "energy_above_hull_meV_per_atom": 17, "magnetic_order": "ferrimagnetic"}, "notes_on_the_results": {"notes": ["The plasma frequency is 4.77 eV along a, 4.58 along b and 4.16 along c, with a root mean square of 4.51.", "The resistivity times λ is 9.72 × 10⁻¹⁶ Ω m² along a, 11.1 along b and 13.5 along c, with a harmonic mean of 11.2.", "The mean plasma frequency is 3.91 eV for the majority spin and 2.24 eV for the minority spin, which add in squares. In these sums the two spins have 0.33 and 0.20 states per eV and atom, with root-mean-square velocities of 4.84 and 3.60 × 10⁵ m/s. With one relaxation time, the current's spin polarisation is 51%, in favour of the majority spin."]}, "run_times": {"this_property": ["r²SCAN single point with band energies, 3 runs (8 atoms, 768 k-points, spin-polarised): from 20 s (bands at 130 k-points) to 35 s (bands at 320 k-points) on 16 vCPUs (AMD EPYC), summing to 83 s.", "BoltzTraP2, band interpolation and Boltzmann transport, 2 runs (8 atoms): 10 s (14 bands, 130 irreducible k-points) and 10 s (15 bands, 336 irreducible k-points) on 4 vCPUs (AMD EPYC).", "Together these used 23 vCPU-minutes."]}}